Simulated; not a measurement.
{"material": "GaN with Sb on 8.33% of the cation sites, stress-free", "series": ["GaN with 4 X on cation sites, in a cell of 48 formula units, stress-free: the element X changes", "GaN with n Sb on cation sites, in a cell of 48 formula units, stress-free: the number n changes"], "method": "Plane-wave PAW DFT in our DFT code, with static nuclei, in a neutral periodic cell of 48 formula units, Ga44Sb4N48. Structures were searched with the learned potential PET-MAD, which also proposed the steps, and relaxed on r²SCAN+rVV10's forces at the k-point (¼, ¼, ¼). Values in r²SCAN, PBEsol and LDA are each relaxed again in that functional, on its own lattice, and HSE06's are single points on the r²SCAN+rVV10 structures. Energies, gaps and charges are taken on four k-points that include Γ, after a search for lower electronic states, which also tries spin in the main method, and in the others if the gap is narrow. A gap is between the last filled and the first empty level there, a defect's included. The smooth cutoff is centred at 570 eV, or 510 eV in HSE06. The cell's size and c/a are free, and it keeps its hexagonal shape. The cations are in one fixed quasi-random arrangement. Coordinations are Hoppe's effective ones, with their weighted bond lengths. The dopants' and vacancies' sites aren't searched again in the reversed state, so it can differ in energy. Uniform reversal is a climbing elastic band on which the columns of atoms along c are held in step. The atoms are otherwise free. A barrier is its top over the starting state. That top wasn't tested for a second unstable direction, so a lower way may lie beside it. The polarisation is half the charge that a reversal moves along c, by Berry phases. Those phases, and the images' and the reversed state's energies, are at (¼, ¼, ¼). The steepest slope is the field along c at which the band's own path would run downhill throughout. Nothing is relaxed in a field, so it only estimates the intrinsic coercive field. Real films switch by nuclei and moving walls, at lower fields. The free path holds no atoms, and its barrier depends on the cell's size. It was searched with PET-MAD, on which its way between the saddles rests. The other methods have only the saddle that is highest in the main one.", "known_errors": ["The checks against measurements give mean differences, for r²SCAN+rVV10 unless another method is named. Our marks were set beforehand. A value's is in brackets, and changes between compositions or stresses have to be within 50% of their size, with 80% going the right way.", "The polarisation, against the remanent one of AlScN, AlBN, AlYN, AlGdN, GaScN and ZnMgO films: 7% off on 15 values (mark 10%); the changes are 37% off; 6 of 6 go the right way. This met our marks.", "The steepest slope of a uniform reversal's energy against its polarisation, in stress-free cells, against alloy films' coercive fields: 4.0 times as large on 9 values (mark 50%). This missed our marks. In clamped AlScN it's 6 times. Films switch by nuclei and moving walls.", "That slope's relative changes, against those of coercive fields: the changes are 39% off; 12 of 14 go the right way. This met our marks.", "Barriers have no measured values. Other dopants weren't checked, nor the effects of vacancies.", "VASP's r²SCAN+rVV10 differs by 1% on 6 barriers (of 228 meV per formula unit on average).", "In undoped crystals, on 24 barriers (of 409 meV per formula unit on average), the differences from the RPA are 3% for r²SCAN+rVV10, 4% for r²SCAN, 8% for PBEsol, 4% for LDA and 2% for HSE06.", "The free path is searched twice, the second time harder, and the lower sound one is kept. ", "Our DFT code warns that the Berry phases' mesh is coarse, but 2×2×4 k-points changed 7 polarisations by 0.2% at most.", "Another quasi-random arrangement of the dopants changed 12 uniform barriers by 4% on average, and 19 meV per formula unit at most."], "doubts": ["Some of these results are doubtful; see the notes after them."], "starting_state": {"r²SCAN+rVV10": {"a_A": 3.217, "c_A": 5.241, "c_over_a": 1.629, "mean_u": 0.3767, "least_and_most_buckling_of_a_column_A": [0.17, 0.82], "volume_per_cation_site_A3": 23.48, "by_element": {"Ga": {"coordination": 4.0, "bond_A": 1.955, "bader_charge_e": 1.66}, "Sb": {"coordination": 3.1, "bond_A": 2.094, "bader_charge_e": 1.54}, "N": {"coordination": 3.9, "bond_A": 1.961, "bader_charge_e": -1.65}}}, "gap_eV": {"r²SCAN+rVV10": 0.85, "HSE06": 1.5}}, "uniform_reversal": {"by the layered hexagonal structure": {"motion": "Each buckled layer flattens, and buckles the other way.", "barrier_meV_per_formula_unit": null, "polarisation_uC_per_cm2": {"r²SCAN+rVV10": 131.2, "r²SCAN": 130.6, "PBEsol": 130.7, "LDA": 133.4}, "reversed_state's_energy_meV_per_formula_unit": {"r²SCAN+rVV10": 5.3, "r²SCAN": 5.6, "PBEsol": 3.3, "LDA": 3.4}, "no_field": "In r²SCAN+rVV10, r²SCAN, PBEsol and LDA the band takes another way, or is too irregular for one.", "r²SCAN+rVV10": {"anions'_mean_travel_against_the_cations_A": 1.31, "effective_charge_of_an_anion_over_that_travel_e": -2.93, "images": {"charge_switched_uC_per_cm2": [0.0, 1.7, 6.2, 18.6, 45.6, 84.9, 130.3, 179.8, 220.0, 245.4, 257.4, 261.5, 262.4], "energy_meV_per_formula_unit": [0.0, 12.4, 57.2, 137.6, 271.6, 419.8, 483.9, 405.8, 245.7, 116.6, 45.8, 14.4, 5.3], "largest_force_left_eV_per_A": 1.39}}, "top": {"r²SCAN+rVV10": {"a_A": 3.369, "c_A": 4.742, "c_over_a": 1.407, "mean_u": 0.501, "least_and_most_buckling_of_a_column_A": [-0.18, 0.09], "volume_per_cation_site_A3": 23.3, "by_element": {"Ga": {"coordination": 3.6, "bond_A": 1.951, "bader_charge_e": 1.69}, "Sb": {"coordination": 3.7, "bond_A": 2.194, "bader_charge_e": 1.57}, "N": {"coordination": 3.5, "bond_A": 1.956, "bader_charge_e": -1.68}}}, "gap_eV": {"r²SCAN+rVV10": 1.04, "HSE06": 1.61}}}}, "lowest_free_path_found": {"search": "PET-MAD relaxed 10 paths, towards 1 reversed state. The one that was kept, by its r²SCAN+rVV10 top, began as the route by the layered hexagonal structure, taken by single columns. It has 17 high summits in PET-MAD, of which r²SCAN+rVV10 refined 5.", "barrier_meV_per_formula_unit": {"r²SCAN+rVV10": 104.4, "HSE06": 96.7}, "PET-MAD": {"deepest_well_on_the_way_under_both_polar_states_meV_per_formula_unit": 29}, "r²SCAN+rVV10": {"barrier_eV_per_cell": 5.01, "columns_at_the_top": {"under a fifth of the way": 13, "on their way": 1, "over four fifths of the way": 10}}, "top": {"r²SCAN+rVV10": {"a_A": 3.219, "c_A": 5.341, "c_over_a": 1.66, "mean_u": 0.4873, "least_and_most_buckling_of_a_column_A": [-0.92, 0.81], "volume_per_cation_site_A3": 23.96, "by_element": {"Ga": {"coordination": 3.9, "bond_A": 1.951, "bader_charge_e": 1.66}, "Sb": {"coordination": 3.2, "bond_A": 2.118, "bader_charge_e": 1.54}, "N": {"coordination": 3.8, "bond_A": 1.957, "bader_charge_e": -1.65}}}, "gap_eV": {"r²SCAN+rVV10": 0.72, "HSE06": 1.32}}}, "changes": {"from": "GaN, stress-free", "the barrier on the lowest free path found, in meV per formula unit": {"r²SCAN+rVV10": -21.8, "HSE06": -19.7, "methods_agree_on_the_sign": "yes among these, but there is no value in r²SCAN, PBEsol and LDA"}, "the polarisation that reverses by the layered hexagonal structure, in μC/cm²": {"r²SCAN+rVV10": -3.0, "r²SCAN": -2.9, "PBEsol": -3.0, "LDA": -3.2, "methods_agree_on_the_sign": "yes"}}, "notes_on_the_results": {"doubts": ["A force of 1.35 eV/Å is left in the top of the route by the layered hexagonal structure, so its energy isn't given.", "In r²SCAN, PBEsol and LDA, the top of the route by the layered hexagonal structure didn't settle, so it has no value there.", "r²SCAN+rVV10 found no saddle near the free path's top, which was only relaxed across PET-MAD's path, and wasn't relaxed in other functionals.", "The free path's top lies at 3.58 eV a cell in PET-MAD and 4.99 in r²SCAN+rVV10, where an atom has moved 0.70 Å from the path. So the search is a poor guide here, and it wasn't tested that this saddle still joins the two states."]}, "run_times": ["one route's r²SCAN+rVV10 relaxations and elastic bands in our DFT code, with starts and steps from PET-MAD (96 atoms): 16,542 s on 8 vCPUs (Intel Xeon).", "a search for paths with PET-MAD, and its r²SCAN+rVV10 saddles in our DFT code, 2 runs (96 atoms): 2,909 to 8,508 s each on 16 vCPUs (Intel Xeon).", "r²SCAN+rVV10 single points in our DFT code, with a search for lower electronic states and Bader charges (96 atoms): 972 s on 8 vCPUs (Intel Xeon).", "the phases, bands and saddle relaxed again in r²SCAN, in our DFT code, with steps from PET-MAD (96 atoms): 7,379 s on 8 vCPUs (Intel Xeon).", "r²SCAN single points in our DFT code, with a search for lower electronic states (96 atoms): 569 s on 8 vCPUs (AMD EPYC).", "the phases, bands and saddle relaxed again in PBEsol, in our DFT code, with steps from PET-MAD (96 atoms): 7,068 s on 8 vCPUs (Intel Xeon).", "PBEsol single points in our DFT code, with a search for lower electronic states (96 atoms): 732 s on 8 vCPUs (Intel Xeon).", "the phases, bands and saddle relaxed again in LDA, in our DFT code, with steps from PET-MAD (96 atoms): 7,225 s on 8 vCPUs (Intel Xeon).", "LDA single points in our DFT code, with a search for lower electronic states (96 atoms): 352 s on 8 vCPUs (AMD EPYC).", "HSE06 single points in our DFT code, with a search for lower electronic states (96 atoms): 141 s on one H100.", "r²SCAN+rVV10 single points in our DFT code, with a search for lower electronic states and Berry phases (96 atoms): 404 s on 8 vCPUs (Intel Xeon).", "r²SCAN single points in our DFT code, with a search for lower electronic states and Berry phases (96 atoms): 415 s on 8 vCPUs (Intel Xeon).", "PBEsol single points in our DFT code, with a search for lower electronic states and Berry phases (96 atoms): 419 s on 8 vCPUs (AMD EPYC 9755).", "LDA single points in our DFT code, with a search for lower electronic states and Berry phases (96 atoms): 361 s on 8 vCPUs (AMD EPYC)."]}